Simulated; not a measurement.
{"formula": "Cs3Cd2Br5Cl2", "space_group": "I4/mmm", "property": "refractive index and optical absorption", "method": {"name": "r²SCAN+rVV10 by independent particles, moved to HSE06's gap, without excitons, local fields, phonons or spin–orbit coupling", "program": "dft", "known_error": "In our tests on 54 crystals with direct gaps over 1.2 eV, it missed the refractive index measured below the gap by 3% on average, while Abbe numbers were about a quarter too high, and absorption near the edge was often only half the measured."}, "notes": ["The onsets share the error of HSE06's gap. In our tests on 31 oxides and halides of Zn, Cd, Ga, In, Ge, Sn or Sb, HSE06's gap was nearly always narrower than the measured one, by 0.55 eV on average.", "The remaining notes are on the crystal's structure and ground state.", "The gap of a halide in r²SCAN+rVV10 is typically 25 to 35% too narrow, by our tests."], "caution": "Some of these results are doubtful; see the notes after them.", "values": {"refractive_index_at_long_wavelengths": 1.82, "electronic_permittivity": 3.3, "refractive_index_at_589_nm": 1.87, "refractive_index_at_589_nm_by_polarisation": {"across c": 1.87, "along c": 1.86}, "birefringence_at_long_wavelengths": 0.011, "birefringence_at_589_nm": 0.015, "abbe_number": 20, "onset_of_direct_absorption_at_1_per_μm_eV": 3.23, "onset_above_band_gap_eV": 0.44, "onset_of_direct_absorption_at_10_per_μm_eV": 4.98, "direct_absorption_at_589_nm_per_μm": 0, "efficiency_of_an_ideal_solar_cell_0.5_μm_thick_by_direct_absorption_percent": 2.2}, "structure": {"cell": {"a": 5.49, "c": 27.762}, "sites": [["Cs", "2a", 0, 0, 0], ["Cs", "4e", 0, 0, 0.1837], ["Cd", "4e", 0, 0, 0.3989], ["Br", "2b", 0, 0, 0.5], ["Br", "8g", 0, 0.5, 0.0957], ["Cl", "4e", 0, 0, 0.3064]], "relaxed_in": "r²SCAN+rVV10", "starting_structure": "a calculated one from the Alexandria database"}, "ground_state": {"method": "r²SCAN+rVV10", "program": "dft", "energy_above_hull_meV_per_atom": 31, "magnetic_order": "none"}, "notes_on_the_results": {"notes": ["Every transition is moved up by 0.60 eV, which makes the least direct gap 3.22 eV, as in HSE06. The band gap in HSE06 is 2.78 eV, and without phonons nothing is absorbed between the two.", "The transition across r²SCAN+rVV10's least direct gap, at Γ, is allowed: its Kane energy 2|p|²/m is 1.81 eV, as a mean over polarisations (2.7 across c and 0.00 along c). That is summed over the 2 transitions within about 0.03 eV of the lowest.", "Some polarisation reaches 1 per μm at 3.22 eV, and at 3.40 eV all of them do, a spread of 0.19 eV. By axis, it is first reached at 3.22 eV across c and 3.40 eV along c.", "Up to 10 eV, the mean ε₂, smoothed by 0.1 eV, has peaks of 0.63 at 3.7 eV and 3.8 at 9.1 eV.", "Sunlight (AM1.5G) offers 3.2 mA/cm² above the band gap of 2.78 eV, of which a film 500 nm thick on a mirror, with no reflection at its front, absorbs 1.0 by direct transitions. With only the radiative loss of a perfect absorber with that gap, a film's efficiency would be 2.2%. With so indirect a gap a real film also absorbs with a phonon's help, as silicon does, and could be far more efficient.", "Spin–orbit coupling, which is left out, narrows the least direct gap by 0.19 eV, and may move the onsets by as much."]}, "run_times": {"this_property": ["HSE06 single point with band energies (12 atoms, 25 k-points, bands at 6 k-points): 34 s on 16 vCPUs (Intel Xeon).", "r²SCAN+rVV10 single point with independent-particle optics (12 atoms, 49 k-points, 130 bands, k·p interpolation between the k-points): 67 s on 4 vCPUs (Intel Xeon).", "r²SCAN+rVV10 single point with independent-particle optics (12 atoms, 49 k-points, 1 k-point for the optics, 29 empty bands): 39 s on 4 vCPUs (Intel Xeon).", "Together these used 16 vCPU-minutes."]}}